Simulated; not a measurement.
{"formula": "C28H24CoN18", "space_group": "P-1", "property": "effective masses", "method": {"name": "r²SCAN+rVV10 without spin–orbit coupling or phonons, as the bare bands' conductivity masses, averaged over each edge's carriers at 300 K", "program": "The DFT code and BoltzTraP2 26.3.1"}, "notes": ["A carrier's mass is the harmonic mean over directions.", "The distance to the next band is the least at one k-point, among the states within 0.1 eV of the edge.", "A density-of-states mass is that of one band with both spins which would hold as many carriers.", "The moments are held in their order, which a real crystal may have lost at 300 K. Another order, even of nearly the same energy, can halve or double a heavy mass.", "Values are capped at 50 mₑ. A heavier mass is only rough, and the interpolation's noise can make it far too light.", "Coordinates of k are in the reciprocal axes of the conventional cell.", "The remaining notes are on the crystal's structure and ground state.", "Without a U, the gap in r²SCAN+rVV10 of a compound with moments on an open d shell can be several times too narrow.", "r²SCAN+rVV10 can choose the wrong magnetic order, or give one to a crystal that really has none."], "caution": "Some of these results are doubtful; see the notes after them.", "values": {"electron_mass_mₑ": "over 50", "electron_masses_by_direction_mₑ": {"along b": "over 50", "at 15° from [101]": "over 50", "at 21° from [10−1]": "over 50"}, "electron_density_of_states_mass_mₑ": 11, "effective_density_of_conduction_states_at_300_K_per_cm3": 9.7e+20, "conduction_bottom_at": "zone-boundary point k = (0.5, 0, 0)", "distance_to_the_next_conduction_band_of_its_spin_eV": 1.5, "distance_to_the_conduction_bottom_of_the_other_spin_eV": 1.53, "hole_mass_mₑ": "over 50", "hole_masses_by_direction_mₑ": {"at 5° from the normal to the ac plane": "over 50", "at 2° from a": "over 50", "normal to the ab plane": "over 50"}, "hole_density_of_states_mass_mₑ": 15, "effective_density_of_valence_states_at_300_K_per_cm3": 1.4e+21, "valence_top_at": "zone-boundary point k = (0.5, 0, 0)", "distance_to_the_next_valence_band_of_its_spin_eV": 0.01, "distance_to_the_valence_top_of_the_other_spin_eV": 0.45}, "structure": {"cell": {"a": 8.157, "b": 9.213, "c": 9.44, "alpha": 93.86, "beta": 94.48, "gamma": 98.01}, "sites": [["Co", "1a", 0, 0, 0], ["C", "2i", 0.0797, 0.9966, 0.334], ["C", "2i", 0.1631, 0.342, 0.0188], ["C", "2i", 0.1441, 0.3984, 0.4108], ["C", "2i", 0.1879, 0.3526, 0.544], ["C", "2i", 0.2047, 0.5392, 0.3774], ["C", "2i", 0.23, 0.8705, 0.2199], ["C", "2i", 0.2313, 0.7976, 0.8465], ["C", "2i", 0.2896, 0.4496, 0.6435], ["C", "2i", 0.31, 0.6362, 0.4753], ["C", "2i", 0.3364, 0.0215, 0.8545], ["C", "2i", 0.3405, 0.5602, 0.0513], ["C", "2i", 0.351, 0.5914, 0.6108], ["C", "2i", 0.3854, 0.7833, 0.4296], ["C", "2i", 0.4588, 0.692, 0.7243], ["N", "2i", 0.1122, 0.218, 0.0271], ["N", "2i", 0.113, 0.9554, 0.1997], ["N", "2i", 0.1688, 0.9418, 0.4346], ["N", "2i", 0.2018, 0.48, 0.0029], ["N", "2i", 0.2044, 0.9309, 0.8937], ["N", "2i", 0.2639, 0.8614, 0.359], ["N", "2i", 0.3727, 0.809, 0.7828], ["N", "2i", 0.4414, 0.9517, 0.7867], ["N", "2i", 0.4571, 0.6476, 0.0888], ["H", "2i", 0.0137, 0.9358, 0.6414], ["H", "2i", 0.0637, 0.3245, 0.3323], ["H", "2i", 0.1423, 0.2424, 0.5707], ["H", "2i", 0.1546, 0.6947, 0.8588], ["H", "2i", 0.1689, 0.5743, 0.2735], ["H", "2i", 0.2936, 0.8175, 0.1399], ["H", "2i", 0.3242, 0.4153, 0.748], ["H", "2i", 0.3563, 0.1393, 0.8774], ["H", "2i", 0.448, 0.8566, 0.5187], ["H", "2i", 0.4287, 0.2517, 0.3142], ["H", "2i", 0.4757, 0.7664, 0.3527], ["H", "2i", 0.4961, 0.6294, 0.8123]], "relaxed_in": "r²SCAN+rVV10", "starting_structure": "a measured one from the Crystallography Open Database"}, "ground_state": {"method": "r²SCAN+rVV10", "program": "dft", "energy_above_hull_meV_per_atom": 241, "magnetic_order": "ferromagnetic", "kind_of_order_is_decided_in_this_method": false}, "notes_on_the_results": {"notes": ["Electrons, whose edge lies at the zone-boundary point k = (0.5, 0, 0): 88 mₑ along b, 1300 at 15° from [101] and 4000 at 21° from [10−1], with a harmonic mean of 240. Their density-of-states mass, that of one band with both spins which would hold as many carriers as all their valleys do, is 11.4 mₑ. At the edge's own wavevector, the next band of its spin lies 1.58 eV higher. Among the states within 0.1 eV of the edge, that vertical distance falls to about 1.50 eV. The other spin's edge lies about 1.53 eV higher.", "Holes, whose edge lies at the zone-boundary point k = (0.5, 0, 0): 140 mₑ at 5° from the normal to the ac plane, 810 at 2° from a and 3400 normal to the ab plane, with a harmonic mean of 340. Their density-of-states mass, that of one band with both spins which would hold as many carriers as all their valleys do, is 14.7 mₑ. At the edge's own wavevector, the next band of its spin lies 0.03 eV lower. Among the states within 0.1 eV of the edge, that vertical distance falls to about 0.01 eV. The other spin's edge lies about 0.45 eV lower.", "The gap of these bands, 1.66 eV, is well under HSE06's, 4.32, but HSE06 can overstate the gaps of such compounds, so either may be the nearer.", "The remaining notes are on the crystal's structure and ground state.", "The magnetic order is undecided, since the lowest states are too close to rank with confidence. The spins lie 8.2 Å or more apart and hardly couple, so they would be paramagnetic at all but the lowest temperatures."], "on_the_method": {"known_error": "We have no test on magnets or on bands as narrow as its electrons' and holes', whose masses depend strongly on the functional, and whose real carriers often hop as small polarons."}}, "run_times": {"this_property": ["r²SCAN+rVV10 single point with band energies, 4 runs (71 atoms, 64 k-points, spin-polarised): from 92 s (bands at 32 k-points) to 3.9 min (bands at 320 k-points) on 16 vCPUs (AMD EPYC), summing to 11 min.", "BoltzTraP2, band interpolation and Boltzmann transport (71 atoms, 4 bands, 46 irreducible k-points): 2 s on 4 vCPUs (Intel Xeon).", "Together these used 2.9 vCPU-hours."]}}